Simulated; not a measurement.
{"formula": "CoIrPt2", "space_group": "R3m", "property": "plasma frequency and Fermi velocity", "method": {"name": "r²SCAN", "program": "The DFT code and BoltzTraP2 26.3.1", "known_error": "In our tests on 28 metals, its plasma frequencies missed the measured ones by 13% in the median and were mostly too high, most of all in the magnets Fe and FeSn, at 1.7 and 2.6 times the measured."}, "notes": ["BoltzTraP2 interpolated the bands from 169 irreducible k-points. The sums over the Fermi surface are at 300 K, without spin–orbit coupling. The plasma frequency is Drude's, unscreened. All electrons are taken to have one mean free path λ, which isn't calculated. Correlations that make electrons heavier are left out.", "These are the figures of the magnetic order that is given, and can change much with that order.", "The remaining notes are on the crystal's structure and ground state.", "r²SCAN puts the magnetic metals Cr, Fe and Co too low in energy beside many of their compounds, so one that has been made can seem unstable, most of all where that element is among its competing phases.", "r²SCAN can give a metal moments that are too large, or that the real one lacks, and can choose the wrong order."], "structure": {"cell": {"a": 2.714, "c": 26.566}, "sites": [["Co", "3a", 0, 0, 0], ["Ir", "3a", 0, 0, 0.2574], ["Pt", "3a", 0, 0, 0.5027], ["Pt", "3a", 0, 0, 0.7455]], "relaxed_in": "r²SCAN", "starting_structure": "a calculated one from the Alexandria database"}, "values": {"plasma_frequency_eV": 6.16, "rms_fermi_velocity_1e5_m_per_s": 4.05, "resistivity_times_mean_free_path_1e-16_ohm_m2": 6.34, "lowest_plasma_frequency_eV": 2.8, "highest_plasma_frequency_eV": 7.28, "resistivity_times_mean_free_path_along_best_axis_1e-16_ohm_m2": 4.65, "resistivity_times_mean_free_path_along_worst_axis_1e-16_ohm_m2": 23.2}, "ground_state": {"method": "r²SCAN", "program": "dft", "energy_above_hull_meV_per_atom": 111, "magnetic_order": "antiferromagnetic"}, "notes_on_the_results": {"notes": ["The plasma frequency is 7.28 eV in the ab plane and 2.80 along c, with a root mean square of 6.16. On their own k-mesh, these sums have 1.25 states per eV and atom at the Fermi level.", "The resistivity times λ is 4.65 × 10⁻¹⁶ Ω m² in the ab plane and 23.2 along c, with a harmonic mean of 6.34."]}, "run_times": {"this_property": ["r²SCAN single point with band energies, 3 runs (8 atoms, 1,728 k-points, spin-polarised): from 26 s (bands at 80 k-points) to 42 s (bands at 320 k-points) on 16 vCPUs (AMD EPYC), summing to 1.7 min.", "BoltzTraP2, band interpolation and Boltzmann transport, 2 runs (8 atoms, 34 bands): 19 s (80 irreducible k-points) and 31 s (169 irreducible k-points) on 4 vCPUs (AMD EPYC).", "Together these used 30 vCPU-minutes."]}}